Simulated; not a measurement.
{"formula": "V6CrPt", "space_group": "Amm2", "property": "magnetic ordering temperature, exchange couplings and magnons", "method": {"name": "r²SCAN linear response, with a classical Monte Carlo", "program": "The DFT code and UppASD 6.0.2"}, "notes": ["The spins are turned slightly, with all the electrons free to relax, and the energy is mapped on E = −Σ J e·e over pairs of unit vectors, so a positive J favours parallel spins.", "The model leaves out anisotropy, which can hold a collinear order against a small gain.", "The Curie–Weiss temperature is much rougher than an ordering temperature, and can have the wrong sign where couplings compete.", "A coupling's neighbours are the number of such pairs that an atom of its first site has, on average.", "An element's sites are numbered as they come in the structure.", "The values leave out spin–orbit coupling.", "The remaining notes are on the crystal's structure and ground state.", "r²SCAN puts the magnetic metals Cr, Fe and Co too low in energy beside many of their compounds, so one that has been made can seem unstable, most of all where that element is among its competing phases.", "r²SCAN can give a metal moments that are too large, or that the real one lacks, and can choose the wrong order."], "values": {"curie_temperature_K": null, "mean_field_temperature_K": null, "curie_weiss_temperature_K": -400, "model_keeps_the_order": false, "magnon_bandwidth_meV": null, "mean_spins_by_hirshfeld_partitioning_μB": {"V2": 0.42, "V4": 0.59, "Cr": 1.46}, "chief_couplings": [{"pair": "V2–Cr", "distance_Å": 2.5, "neighbours": 2, "spins": "opposed", "J_meV": -23.4}, {"pair": "V4–Cr", "distance_Å": 2.57, "neighbours": 2, "spins": "opposed", "J_meV": -33.7}, {"pair": "V4–Cr", "distance_Å": 4.86, "neighbours": 2, "spins": "opposed", "J_meV": 4.4}, {"pair": "V4–Cr", "distance_Å": 5.01, "neighbours": 2, "spins": "opposed", "J_meV": -3.4}, {"pair": "V2–V4", "distance_Å": 2.95, "neighbours": 2, "spins": "parallel", "J_meV": 0.7}, {"pair": "V2–V4", "distance_Å": 2.99, "neighbours": 2, "spins": "parallel", "J_meV": 0.14}, {"pair": "V2–V2", "distance_Å": 3.0, "neighbours": 2, "spins": "parallel", "J_meV": 0.7}, {"pair": "V4–V4", "distance_Å": 3.0, "neighbours": 2, "spins": "parallel", "J_meV": -0.5}, {"pair": "V4–V4", "distance_Å": 4.19, "neighbours": 2, "spins": "parallel", "J_meV": 4.5}, {"pair": "V4–V4", "distance_Å": 4.26, "neighbours": 1, "spins": "parallel", "J_meV": 3.2}, {"pair": "Cr–Cr", "distance_Å": 3.0, "neighbours": 2, "spins": "parallel", "J_meV": -11.1}]}, "structure": {"cell": {"a": 3.001, "b": 8.426, "c": 8.381}, "sites": [["V", "2a", 0, 0, 0], ["V", "2b", 0.5, 0, 0.2435], ["V", "4d", 0, 0.2436, 0.2425], ["V", "4e", 0.5, 0.2471, 0.4926], ["Cr", "2a", 0, 0, 0.4825], ["Pt", "2b", 0.5, 0, 0.7444]], "relaxed_in": "r²SCAN", "starting_structure": "a calculated one from the Alexandria database"}, "ground_state": {"method": "r²SCAN", "program": "dft", "energy_above_hull_meV_per_atom": 82, "magnetic_order": "ferrimagnetic", "kind_of_order_is_decided_in_this_method": false}, "notes_on_the_results": {"notes": ["In this calculation it is a metal. The moment on V3 (0.15 μB) counts as induced, and not as a spin. Induced moments are by Hirshfeld's partitioning. The spins of V2, V4 and Cr are given the atoms' own moments, by Hirshfeld's partitioning, since the DFT code's figure for the moment that turns with each is much smaller, or of the other sign. The magnons depend on that choice, and are rough.", "All of one atom's couplings add up to: V2 +44.0, V4 +60.7, Cr +162 meV. In such a sum each counts as positive where it favours this order. The model fades them out between 12 and 24 Å, and each sum is of the faded ones, though the chief couplings are given whole. In the model, parallel spins lie 87 meV per spin above this order, with the structure held.", "Cooled in UppASD, the model ends in a spiral or canted state, 2.6 meV per spin below this order. That gain is 5.9% of the cooled state's energy. In that state the V4–Cr pairs at 4.86 Å that are opposed in this order have a mean cosine of +0.21, and the V4–Cr pairs at 5.01 Å that are opposed in this order have a mean cosine of −0.21.", "In a classical Monte Carlo (UppASD) the cooled state orders at 92 K, against 384 K in mean field. Since that state isn't the collinear order that was calculated, neither of its temperatures is given as a value. Couplings from small turns may not hold so far from the calculated order, so they suggest only that turning some spins would lower it. Pairs with the small moments of V2 and V4 carry 93% of the couplings. Such moments change their size as they turn, which the model leaves out, so the temperatures are rough. In a ferrimagnet the Curie–Weiss temperature describes only the susceptibility far above the transition, and says little about the transition itself.", "The response is on a k-mesh of 864 points, with a smearing of 0.1 eV.", "A metal's distant couplings converge slowly. In our test on 142 metals of up to 16 atoms, by the force theorem, a k-mesh 1.5 times as fine, with the couplings faded out by 36 Å, changed the mean-field temperature by a median 1%. It changed those stiffnesses and magnon speeds that we would give as values by a median 3%, and one in ten by over 14%, and it reversed the order's stability against small turns in 9 of the metals."]}, "run_times": {"this_property": ["r²SCAN single point (8 atoms, 168 k-points, spin-polarised, light settings): 20 s on 4 vCPUs (AMD EPYC).", "r²SCAN single point with exchange couplings (8 atoms, 864 k-points, spin-polarised): 28 min on 16 vCPUs (Intel Xeon).", "UppASD, classical Heisenberg Monte Carlo temperature scan with the model's ground state (4 spins and 4,330 couplings per cell, supercells of some thousands of spins): 35 min on 4 vCPUs (AMD EPYC).", "Together these used 9.8 vCPU-hours."]}}